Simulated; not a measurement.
{"formula": "Mg8PbBi6", "space_group": "R-3", "property": "relaxed structure and formation energy", "method": {"name": "r²SCAN+rVV10", "program": "dft"}, "notes": ["A learned potential took the relaxation's first steps, and DFT finished it. No distortion of lower symmetry was looked for, except any that an order of spins or orbitals brings, so the crystal may be unstable against one.", "The values with spin–orbit coupling rest on a further run, with no atom moved. All the others leave it out. In our tests on four compounds of Pb, formation energies lay 0.12 eV per atom below measured enthalpies on average without the coupling, and 0.03 below with it.", "The hull is built from a list of measured and predicted phases of these elements, in the same method. Most of those were relaxed by a learned potential and then loosely by DFT, which in a few left the potential's cell as it was.", "Without spin–orbit coupling, which lowers free atoms of Tl, Pb, Bi and Po, the cohesive energy is too high.", "A label such as Mg1 counts that element's sites, in the structure's order.", "The formation energy is relative to hcp Mg, fcc Pb and rhombohedral Bi.", "Our list of phases has no other structure of this formula, so none was compared.", "Its two gaps alone don't show whether spin–orbit coupling has inverted the bands.", "Without spin–orbit coupling, the gap in r²SCAN+rVV10 of a compound of Pb, Bi or Po can be far wider than the real one, as it is in PbTe and Bi₂Te₃.", "With spin–orbit coupling a gap in r²SCAN+rVV10 is usually too narrow, unless the bands are inverted, so it needn't be nearer the real one than the gap without."], "caution": "Some of these results are doubtful; see the notes after them.", "values": {"formation_energy_eV_per_atom": -0.278, "energy_above_hull_meV_per_atom": 1, "cohesive_energy_eV_per_atom": 2.47, "band_gap_eV": 0.66, "gap_is_direct": false, "least_direct_gap_eV": 0.87, "density_g_per_cm3": 6.41, "volume_Å3_per_atom": 28.58, "magnetic_order": "none", "formation_energy_with_spin_orbit_eV_per_atom": -0.244, "band_gap_with_spin_orbit_eV": 0.16, "least_direct_gap_with_spin_orbit_eV": 0.31, "dimensions_of_bonding": 3, "is_polar": false, "nearest_neighbours_Å": {"Mg–Bi": 2.91, "Pb–Bi": 3.31}, "neighbours": {"Mg1": "6 Bi (3 at 3.15 and 3 at 3.17 Å) [octahedron, angles 84 to 94°]", "Mg2": "4 Bi at 2.91 to 2.99 Å and 3 Mg (1 at 3.29 and 2 at 3.34 Å)", "Pb": "6 Bi at 3.31 Å [octahedron, angles 84 to 96°]", "Bi": "6 Mg at 2.91 to 3.17 Å and 1 Pb at 3.31 Å"}, "shortest_distances_of_other_pairs_Å": {"Mg–Pb": 3.81}, "lowest_mixture_of_other_formulas": [{"formula": "Mg3Bi2", "space_group": "P-3m1", "share_of_atoms": 0.667, "formation_energy_eV_per_atom": -0.31, "structure_is_from": "the Materials Project"}, {"formula": "Mg2PbBi2", "space_group": "P-3m1", "share_of_atoms": 0.333, "formation_energy_eV_per_atom": -0.216, "structure_is_from": "our own calculations"}], "energy_above_that_mixture_meV_per_atom": 1}, "structure": {"cell": {"a": 8.132, "c": 22.453}, "sites": [["Mg", "6c", 0, 0, 0.3345], ["Mg", "18f", 0.0061, 0.3223, 0.1241], ["Pb", "3a", 0, 0, 0], ["Bi", "18f", 0.005, 0.3507, 0.9237]], "relaxed_in": "r²SCAN+rVV10", "before_relaxation": {"source": "a calculated one from the Alexandria database", "space_group": "R-3", "cell": {"a": 8.249, "c": 22.685}, "sites": [["Mg", "6c", 0, 0, 0.3366], ["Mg", "18f", 0.0078, 0.3196, 0.1246], ["Pb", "3a", 0, 0, 0], ["Bi", "18f", 0.0072, 0.3541, 0.9248]]}}, "notes_on_the_results": {"notes": ["With a gap as narrow as this crystal's, r²SCAN+rVV10 can put the wrong valley lowest, as it does in Ge.", "The relaxed crystal is itself among the listed phases, one from Alexandria.", "No moments survive from a start with parallel spins.", "The band gap is indirect, from Γ to a point near k = (0.18, 0.4, 0.04). The least direct gap lies at Γ. Here k is in the reciprocal axes of the conventional cell."], "on_the_method": {"known_error": "On compounds with a large volume per atom in our tests, it missed measured formation enthalpies by 0.06 eV per atom and volumes by 1.7% on average. Its competing phases and elements may have used any of our builds. Put on one zero, their energies agreed within 0.13 meV per atom in nine of ten, but about one magnetic run in fifty ended in another state."}}, "run_times": {"relaxation_and_ground_state": ["The learned potential PET-MAD, first guess at the structure, which DFT may not use (15 atoms): 14 s on 4 vCPUs (Intel Xeon).", "r²SCAN+rVV10 single point, 2 runs (15 atoms): 5 s (3×3×3 k-mesh) and 8 s (25 k-points, spin-polarised) on 4 vCPUs (AMD EPYC).", "r²SCAN+rVV10 single point (15 atoms, 98 k-points): 9 s on 16 vCPUs (Intel Xeon).", "r²SCAN+rVV10 relaxation (15 atoms, 4×4×4 k-mesh, 5 steps): 10 s on 16 vCPUs (Intel Xeon).", "r²SCAN+rVV10 single point with band energies, 6 runs (15 atoms, 4×4×4 k-mesh): from 4 s (bands at 15 k-points) to 13 s (bands at 69 k-points) on 16 vCPUs, summing to 44 s.", "r²SCAN+rVV10+SOC single point with band energies, 2 runs (15 atoms, 3×3×3 k-mesh): 14 s (bands at 10 k-points) and 23 s (with a search for the band edges over many further k-points) on 16 vCPUs (Intel Xeon).", "Together these used 28 vCPU-minutes."]}}